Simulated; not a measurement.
{"material": "amorphous SiO₂/largely crystalline HfO₂ with an oxide layer of 50% Mg and 50% Sr, at 10.9×10¹⁴ cations/cm²", "family": "thinner and thicker dipole layers between amorphous silica and largely crystalline hafnia", "design": {"dopant": "Mg", "codopant": "Sr", "share": 50, "cations": 12}, "added_cations_1e14_per_cm2": {"Mg": 5.44, "Sr": 5.44}, "method": "Learned potentials made this structure. NEP89 quenched the two films, and PET-MAD relaxed them, and then, with every mass set to 25 u, melted the middle of the stack at 5000 K, held it at 3200 K for 4.5 ps, cooled it to 1400 K in 9 ps and then to 100 K, and relaxed it. r²SCAN at 500 eV (PAW, Γ point, dipole correction) then relaxed it for up to 12 steps, towards 0.12 eV/Å. Atoms tagged 0 stayed where the potentials put them, and those tagged 2 moved as one body. The undoped stacks' and crystalline oxides' values were calculated beforehand in the DFT code, with the same PAW files. A threshold shift is the vacuum step of a blank, which is the same stack with a layer of HfO₂, less this stack's. The blank's layer has as many cations as this one. What HSE06 adds to the blank is taken from a blank with eight. No cell was tested for whether bonds still join the silica to the hafnia.", "check_against_measurements": "At this dose the method failed its check. With La, Al and Y, mean shifts from the blank were 0.37 V off, where predicting no shift gives 0.29, though the three came out in the measured order. From the stack with no layer, which wasn't the check's zero, they were 0.20 V off. The measured values were interpolated or scaled from other doses, and the other elements and quantities are unchecked at this one. Measured with Mg alone, in other stacks: −0.2 V (Ritzenthaler et al., ICICDT 2015) and −0.5 V (Sato et al., VLSI Symposium 2008), both at unknown doses. Measured with Sr alone, in other stacks: the most negative of five caps of unknown dose (Kirsch et al., Applied Physics Letters, 2008), whose shifts were 0.25 to 0.6 V in size (Sivasubramani et al., VLSI Symposium 2007).", "limits": "There is no silicon channel, gate metal or fixed charge, and the layer was put at the interface by hand. The potentials have no explicit long-range electrostatics. PET-MAD's energies favour large dipoles more than r²SCAN's do, so it probably exaggerates differences between layers. The slab's free faces can set its gap. The melt's height is fixed by an assumed volume for each oxide, which the added thickness mostly repeats.", "note": "This is one small glass. Its step scatters from glass to glass by 0.6 to 1.2 V, depending on the layer, so only the mean of many is a prediction. A state's shares are as the DFT code divides it among the atoms, and another division would give other shares.", "zero_of_the_shifts": "The blank only adds HfO₂ to HfO₂, which should shift nothing, yet its vacuum step lies 0.41 ± 0.05 V from that of the stack with no layer, for an unknown cause. So the zero of these shifts is unsure by about that much, and those from the blank were mostly more negative than the measured ones.", "threshold_shift_of_all_cells_V": {"mean": -1.234, "standard_error": 0.091, "cells": 128, "mean_from_the_stack_with_no_layer": -0.824}, "r2SCAN": {"vacuum_step_hafnia_less_silica_eV": -2.486, "slab_gap_eV": 1.527, "highest_filled_state_shares": {"O": 0.93, "Si": 0.07, "Hf": 0.0, "Sr": 0.0, "Mg": 0.0}, "lowest_empty_state_shares": {"O": 0.43, "Si": 0.0, "Hf": 0.56, "Sr": 0.0, "Mg": 0.01}, "threshold_shift_V": 0.936, "largest_force_left_eV_per_angstrom": 0.09, "dopants": {"Mg": {"effective_coordination_number": 4.32, "oxygen_bond_angstrom": 2.001, "share_of_its_oxygens_on_Si": 0.64, "share_of_its_oxygens_on_Hf": 0.5}, "Sr": {"effective_coordination_number": 5.36, "oxygen_bond_angstrom": 2.57, "share_of_its_oxygens_on_Si": 0.72, "share_of_its_oxygens_on_Hf": 0.45}}, "Si_O_Si_bridges": 37, "oxygens_on_one_Si": 22, "O_O_bonds": 0}, "structure_from_the_learned_potentials": {"cell_angstrom": [10.5, 10.5, 30.0], "elements": "O Si Si O O O Si O O O O Si O Si Si O Si Si O O O Si Si O O O O O O O O O Si O O O Si Si O O O Si O O O O Si O Si O Si O O O O Si O O Si Si O O Si Si O O Si O Si O O O Hf O O Hf O O Hf O O O Hf Hf Hf O O Hf O O Hf O O Hf O O O Hf O O O O O O Hf Hf O O O O O O O O O O O Hf Hf O O O O O O Hf Hf O O Hf O O Hf Hf Hf O O O O Hf O Hf Hf Hf Sr Mg Mg Sr O O O O Sr Sr Sr O O Mg O O Mg Sr O Mg Mg O O O", "tags": "110111100111101011111011101101111001010000000011000001100111110010010000122122112221122122111222111111122111211212221221112122122211222221111221111111111111111111111111", "positions_angstrom": [[1.457, 2.706, 10.122], [0.746, 8.117, 12.058], [0.545, 3.571, 9.08], [7.913, 10.496, 13.148], [10.327, 4.525, 10.179], [7.308, 7.976, 12.628], [2.277, 8.621, 9.528], [4.433, 6.752, 5.494], [5.133, 9.379, 5.99], [9.805, 7.823, 18.108], [4.824, 5.47, 9.758], [9.629, 5.692, 11.052], [9.866, 8.809, 12.718], [8.955, 9.348, 7.13], [5.848, 5.17, 14.721], [5.259, 4.156, 5.55], [1.951, 5.845, 15.349], [9.751, 9.118, 17.064], [1.957, 8.253, 13.067], [3.506, 9.676, 9.668], [6.614, 2.29, 12.23], [8.358, 6.497, 8.384], [3.214, 0.693, 12.951], [5.032, 1.532, 10.259], [0.746, 2.36, 12.763], [4.256, 7.725, 7.931], [8.841, 6.579, 9.914], [8.673, 5.218, 12.224], [6.817, 6.023, 8.307], [2.319, 0.701, 11.57], [0.709, 9.359, 16.28], [6.073, 6.723, 15.136], [4.15, 0.644, 9.068], [9.848, 2.943, 8.106], [9.446, 10.3, 8.344], [3.55, 2.277, 13.273], [4.066, 5.213, 5.928], [1.011, 1.647, 11.31], [5.896, 3.523, 7.96], [5.955, 1.586, 6.034], [10.474, 4.151, 5.817], [6.244, 3.152, 6.414], [1.408, 8.662, 8.167], [2.59, 8.597, 5.926], [10.284, 9.016, 6.205], [8.441, 7.936, 7.704], [6.504, 2.144, 10.617], [8.367, 9.523, 10.656], [6.064, 0.06, 6.648], [7.864, 3.404, 6.227], [1.165, 8.214, 6.634], [2.559, 4.74, 5.48], [1.379, 4.453, 7.983], [7.745, 1.415, 9.848], [10.201, 0.906, 10.71], [1.242, 4.994, 6.432], [0.971, 6.608, 6.463], [2.762, 6.988, 9.725], [8.253, 9.198, 12.252], [8.953, 0.299, 9.838], [3.072, 1.474, 8.317], [6.693, 3.836, 10.288], [9.262, 3.897, 6.892], [3.867, 6.323, 8.72], [1.136, 8.813, 10.657], [5.434, 0.229, 8.148], [4.122, 8.143, 6.333], [0.332, 6.564, 11.752], [6.134, 4.733, 9.021], [9.126, 5.378, 7.534], [7.634, 10.082, 6.491], [3.843, 5.244, 7.527], [1.857, 2.59, 14.545], [5.56, 7.675, 22.703], [5.558, 10.398, 22.51], [2.286, 0.324, 20.359], [9.059, 7.674, 22.702], [7.311, 5.188, 24.465], [8.966, 4.031, 20.401], [8.862, 2.42, 19.183], [9.062, 10.398, 22.51], [0.309, 2.748, 24.515], [9.059, 3.895, 24.092], [8.975, 0.554, 19.921], [4.626, 0.811, 16.866], [3.808, 5.189, 24.465], [9.057, 2.424, 22.702], [3.813, 3.964, 17.477], [3.808, 7.997, 24.517], [7.309, 2.747, 24.52], [8.984, 7.407, 19.964], [7.413, 6.458, 20.894], [7.087, 1.131, 20.81], [9.061, 9.144, 24.093], [0.31, 7.996, 24.516], [0.31, 10.439, 24.467], [0.3, 3.522, 20.945], [2.136, 4.069, 20.508], [2.108, 4.618, 14.242], [5.007, 5.323, 18.366], [3.876, 1.353, 20.889], [5.597, 7.683, 19.474], [5.386, 0.031, 18.721], [0.308, 5.189, 24.465], [2.06, 3.894, 24.091], [5.551, 5.66, 20.248], [3.358, 9.164, 20.42], [5.313, 5.136, 13.154], [7.309, 10.437, 24.467], [1.588, 5.616, 19.53], [9.278, 5.513, 19.186], [9.061, 5.148, 22.507], [2.154, 0.457, 18.431], [2.06, 10.397, 22.51], [5.56, 5.149, 22.509], [5.56, 2.424, 22.704], [7.887, 9.186, 20.075], [5.56, 3.895, 24.092], [7.309, 6.56, 22.991], [6.849, 3.925, 20.275], [4.253, 3.897, 20.512], [2.328, 3.123, 18.758], [2.06, 2.423, 22.702], [3.74, 9.61, 16.314], [3.81, 2.748, 24.518], [3.809, 1.308, 22.993], [5.546, 2.389, 20.103], [7.31, 7.996, 24.519], [2.058, 5.148, 22.508], [2.06, 9.144, 24.092], [2.342, 5.152, 16.818], [2.239, 7.699, 18.28], [0.308, 6.559, 22.99], [5.56, 9.145, 24.093], [0.308, 1.308, 22.992], [2.059, 7.675, 22.7], [3.809, 10.438, 24.468], [0.313, 0.748, 20.767], [8.709, 8.974, 15.877], [2.215, 7.434, 20.204], [0.265, 7.494, 20.869], [7.308, 1.309, 22.993], [3.809, 6.56, 22.991], [5.762, 9.425, 20.263], [4.97, 7.821, 13.136], [6.202, 0.87, 13.582], [2.194, 9.369, 17.463], [3.373, 4.276, 11.957], [4.992, 4.348, 15.839], [0.425, 6.294, 15.689], [6.045, 1.18, 15.612], [3.158, 2.216, 16.328], [4.724, 7.385, 17.058], [8.673, 6.798, 14.45], [9.945, 0.245, 14.445], [7.315, 4.42, 14.646], [0.403, 2.194, 15.814], [7.12, 4.177, 12.57], [2.132, 0.403, 14.186], [9.528, 10.399, 18.111], [2.261, 8.942, 14.846], [7.292, 3.054, 16.677], [3.005, 7.072, 15.179], [0.747, 6.29, 17.748], [1.363, 1.956, 17.493], [5.283, 2.523, 18.107], [3.765, 6.426, 20.952], [4.544, 10.296, 13.063]]}, "structure_after_r2SCAN": {"cell_angstrom": [10.5, 10.5, 30.0], "elements": "O Si Si O O O Si O O O O Si O Si Si O Si Si O O O Si Si O O O O O O O O O Si O O O Si Si O O O Si O O O O Si O Si O Si O O O O Si O O Si Si O O Si Si O O Si O Si O O O Hf O O Hf O O Hf O O O Hf Hf Hf O O Hf O O Hf O O Hf O O O Hf O O O O O O Hf Hf O O O O O O O O O O O Hf Hf O O O O O O Hf Hf O O Hf O O Hf Hf Hf O O O O Hf O Hf Hf Hf Sr Mg Mg Sr O O O O Sr Sr Sr O O Mg O O Mg Sr O Mg Mg O O O", "tags": "110111100111101011111011101101111001010000000011000001100111110010010000122122112221122122111222111111122111211212221221112122122211222221111221111111111111111111111111", "positions_angstrom": [[1.44, 2.695, 10.123], [0.703, 8.086, 11.956], [0.545, 3.571, 9.08], [7.854, 10.406, 13.047], [10.304, 4.501, 10.159], [7.267, 7.878, 12.48], [2.276, 8.627, 9.512], [4.433, 6.752, 5.494], [5.133, 9.379, 5.99], [9.795, 7.672, 17.842], [4.822, 5.458, 9.753], [9.619, 5.666, 11.022], [9.814, 8.758, 12.606], [8.955, 9.348, 7.13], [5.843, 5.027, 14.529], [5.259, 4.156, 5.55], [1.961, 5.724, 15.068], [9.739, 8.982, 16.823], [1.946, 8.228, 12.911], [3.508, 9.673, 9.64], [6.599, 2.203, 12.15], [8.358, 6.497, 8.384], [3.157, 0.542, 12.842], [4.977, 1.57, 10.222], [0.669, 2.234, 12.698], [4.256, 7.725, 7.931], [8.829, 6.575, 9.915], [8.682, 5.158, 12.19], [6.817, 6.023, 8.307], [2.256, 0.618, 11.469], [0.688, 9.217, 16.055], [6.059, 6.579, 14.936], [4.105, 0.656, 9.01], [9.848, 2.943, 8.106], [9.446, 10.3, 8.344], [3.548, 2.11, 13.167], [4.066, 5.213, 5.928], [0.967, 1.58, 11.234], [5.896, 3.523, 7.96], [5.955, 1.586, 6.034], [10.474, 4.151, 5.817], [6.244, 3.152, 6.414], [1.408, 8.662, 8.167], [2.59, 8.597, 5.926], [10.284, 9.016, 6.205], [8.441, 7.936, 7.704], [6.478, 2.11, 10.541], [8.292, 9.492, 10.567], [6.064, 0.06, 6.648], [7.864, 3.404, 6.227], [1.165, 8.214, 6.634], [2.559, 4.74, 5.48], [1.379, 4.453, 7.983], [7.7, 1.395, 9.754], [10.129, 0.889, 10.67], [1.242, 4.994, 6.432], [0.971, 6.608, 6.463], [2.778, 6.997, 9.734], [8.199, 9.117, 12.149], [8.899, 0.277, 9.795], [3.036, 1.512, 8.318], [6.683, 3.814, 10.278], [9.262, 3.897, 6.892], [3.867, 6.323, 8.72], [1.068, 8.812, 10.572], [5.434, 0.229, 8.148], [4.122, 8.143, 6.333], [0.313, 6.532, 11.702], [6.134, 4.733, 9.021], [9.126, 5.378, 7.534], [7.634, 10.082, 6.491], [3.843, 5.244, 7.527], [1.839, 2.522, 14.375], [5.541, 7.536, 22.417], [5.54, 10.26, 22.224], [2.278, 0.188, 20.085], [9.04, 7.536, 22.416], [7.292, 5.05, 24.178], [8.945, 3.891, 20.122], [8.847, 2.278, 18.91], [9.043, 10.259, 22.224], [0.29, 2.609, 24.228], [9.04, 3.757, 23.805], [8.969, 0.414, 19.665], [4.605, 0.677, 16.647], [3.79, 5.05, 24.178], [9.039, 2.285, 22.416], [3.796, 3.826, 17.215], [3.79, 7.858, 24.23], [7.29, 2.608, 24.234], [8.963, 7.256, 19.669], [7.401, 6.32, 20.617], [7.082, 0.998, 20.551], [9.042, 9.006, 23.807], [0.291, 7.858, 24.23], [0.291, 10.301, 24.181], [0.274, 3.389, 20.686], [2.118, 3.92, 20.237], [2.132, 4.509, 13.966], [4.989, 5.194, 18.107], [3.856, 1.222, 20.615], [5.59, 7.558, 19.21], [5.374, -0.081, 18.5], [0.29, 5.051, 24.178], [2.041, 3.756, 23.805], [5.536, 5.52, 19.965], [3.314, 9.017, 20.146], [5.337, 4.98, 12.963], [7.29, 10.299, 24.181], [1.591, 5.46, 19.244], [9.25, 5.357, 18.898], [9.042, 5.01, 22.221], [2.128, 0.323, 18.177], [2.041, 10.259, 22.224], [5.541, 5.01, 22.222], [5.541, 2.285, 22.418], [7.88, 9.047, 19.802], [5.541, 3.757, 23.805], [7.29, 6.421, 22.705], [6.832, 3.785, 20.008], [4.238, 3.755, 20.246], [2.307, 2.965, 18.521], [2.041, 2.284, 22.416], [3.727, 9.48, 16.103], [3.791, 2.609, 24.231], [3.79, 1.17, 22.706], [5.531, 2.248, 19.837], [7.291, 7.858, 24.232], [2.04, 5.01, 22.222], [2.041, 9.006, 23.806], [2.32, 4.999, 16.545], [2.223, 7.551, 18.005], [0.29, 6.42, 22.704], [5.542, 9.006, 23.807], [0.289, 1.17, 22.705], [2.04, 7.536, 22.414], [3.79, 10.3, 24.182], [0.3, 0.614, 20.504], [8.66, 8.884, 15.673], [2.194, 7.274, 19.915], [0.238, 7.314, 20.583], [7.29, 1.17, 22.707], [3.79, 6.421, 22.704], [5.768, 9.284, 20.006], [4.907, 7.615, 12.887], [6.12, 0.732, 13.416], [2.176, 9.237, 17.232], [3.582, 3.904, 11.62], [4.939, 4.202, 15.596], [0.44, 6.188, 15.41], [6.033, 1.037, 15.422], [3.141, 2.074, 16.123], [4.704, 7.261, 16.798], [8.642, 6.701, 14.277], [9.918, 0.197, 14.269], [7.311, 4.284, 14.514], [0.358, 2.138, 15.634], [7.152, 4.076, 12.442], [2.075, 0.299, 14.071], [9.548, 10.253, 17.886], [2.276, 8.839, 14.666], [7.358, 2.849, 16.441], [3.027, 6.94, 14.929], [0.754, 6.146, 17.447], [1.33, 1.826, 17.268], [5.279, 2.401, 17.857], [3.753, 6.292, 20.67], [4.474, 10.125, 12.931]]}, "run_times": ["melt and quench of 2 cells with the learned potential PET-MAD, 64 runs (168 atoms): 3,238 to 5,884 s each on 4 vCPUs (AMD EPYC, Intel Xeon).", "r²SCAN relaxation, 128 runs (168 atoms): 125 to 979 s each on 16 vCPUs (AMD EPYC, Intel Xeon).", "HSE06 single point, 4 runs (168 atoms): 448 to 914 s each on 16 vCPUs (AMD EPYC, Intel Xeon)."]}